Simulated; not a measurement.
{"formula": "Dy4PdGa12", "space_group": "Im-3m", "property": "vacancy", "of": {"defect": "Dy vacancy", "charge": 0}, "method": {"name": "r²SCAN supercell, relaxed in a fixed cell", "program": "our DFT code", "known_error": "In 25 pure metals the vacancy's energy was 0.3 eV from the measured one on average and up to 1.1 eV off; no alloy or metallic compound was checked, and of magnetic compounds only two oxides, whose O vacancies were 0.3 and 0.9 eV too high."}, "notes": ["It is in a supercell of 68 atoms that repeats every 12.1 Å.", "The 4f electrons of Dy are held in the core, so their moments are left out, and their number can't change beside a vacancy.", "In the compound the chemical potential of Dy is at most its element's, and wherever it is lower, the vacancy costs less by as much.", "The remaining notes are on the crystal's structure and ground state.", "Dy is calculated as trivalent, with its 4f electrons held in the core, so their moment and levels are left out. Its PAW file is pslibrary's, regenerated with an added f projector that was set by agreement with VASP."], "caution": "Some of these results are doubtful; see the notes after them.", "structure": {"cell": {"a": 8.553}, "sites": [["Dy", "8c", 0.25, 0.25, 0.25], ["Pd", "2a", 0, 0, 0], ["Ga", "12d", 0.25, 0, 0.5], ["Ga", "12e", 0.2974, 0, 0]], "relaxed_in": "r²SCAN", "starting_structure": "a calculated one from the Materials Project"}, "values": {"formation_energy_with_its_atom_put_in_its_element_eV": 3.19, "the_same_with_no_atom_moved_eV": 3.67, "element_as": "hcp Dy (space group P6_3/mmc; taken without spin, though weak 5d moments would lower that metal by about 20 meV per atom in r²SCAN with 4f frozen)", "change_of_net_moment_without_4f_moments_muB": 0.0}, "ground_state": {"method": "r²SCAN", "program": "our DFT code", "energy_above_hull_meV_per_atom": 0, "magnetic_order_without_4f_moments": "none"}, "notes_on_the_results": {"notes": ["The energy with no atom moved is rough, since it adds the gain by relaxing as found on the relaxation's coarser k-points.", "Relaxing moves the nearest atoms: 12 Ga by 0.15 Å inwards.", "The final run's finer k-points lowered the vacancy's energy by 0.40 eV, which is included. A learned potential (PET-OMat) gave DFT its first guess, and found no other low minimum by pushing the atoms around this vacancy."]}, "run_times": {"this_property": ["The learned potential PET-OMat, relaxations of a supercell with a vacancy (67 atoms, 1 defect position): 33 s on 16 vCPUs (AMD EPYC).", "Our DFT code, r²SCAN relaxation in a fixed cell, 2 runs (16 k-points, 4 steps): 27 s (67 atoms) and 30 s (68 atoms) on 16 vCPUs (AMD EPYC).", "Our DFT code, r²SCAN single point, 4 runs (67 atoms): from 24 s (16 k-points) to 72 s (5×5×5 k-mesh) on 16 vCPUs (AMD EPYC), summing to 2.9 min.", "Our DFT code, r²SCAN single point, 2 runs (17 atoms): 14 s (4×4×4 k-mesh) and 32 s (500 k-points) on 4 vCPUs (AMD EPYC).", "Together these used 73 vCPU-minutes.", "Its runs, timed or not, include those on the perfect crystal, but not any shared ones behind its element's energy."]}}